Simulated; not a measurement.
{"material": "amorphous Sb₂₂As₁₈Se₆₀", "nominal_atomic_percent": {"As": 18.0, "Sb": 22.0, "Se": 60.0}, "how_its_cells_were_made": "A learned potential (a NEP) cooled 6 melts of about 100 atoms (starting temperature 1200 K) at 0.7 K/ps, under 0.3 GPa, and another, PET-MAD, annealed them. VASP, in r²SCAN+rVV10 without spin, then relaxed each glass's atoms and volume at 0 K. The melts were cooled under a load, which was chosen to bring six trial glasses near their measured densities. So fast a quench leaves more disorder than a real glass has, and the composition may really crystallise or unmix.", "cell": "Number 1 of 6. One cell's values scatter about the glass's.", "atoms_in_the_cell": {"As": 18, "Sb": 22, "Se": 60}, "structure": {"method": "A learned potential's quench, last relaxed in r²SCAN+rVV10 by our DFT code.", "cubic_cell_side_angstrom": 14.441, "positions_angstrom": {"As": [[11.14, 1.78, 7.85], [6.16, 9.74, 9.32], [10.07, 4.87, 8.79], [2.67, 6.21, 6.41], [8.88, 8.08, 3.04], [7.96, 11.15, 6.14], [1.09, 9.34, 2.45], [6.07, 6.74, 11.59], [7.38, 6.3, 0.63], [7.41, 0.05, 4.35], [3.73, 12.62, 8.83], [6.04, 10.33, 3.29], [8.19, 12.91, 13.83], [0.13, 14.11, 3.9], [2.07, 3.0, 13.54], [7.85, 8.54, 6.46], [12.38, 0.34, 1.6], [0.62, 10.28, 0.06]], "Sb": [[0.5, 8.59, 8.47], [13.74, 11.1, 5.53], [9.59, 1.78, 0.45], [5.22, 3.45, 5.32], [11.95, 6.93, 1.72], [13.76, 7.55, 11.84], [5.38, 3.33, 9.05], [13.88, 3.89, 2.42], [4.12, 13.99, 5.72], [14.02, 7.13, 4.89], [9.45, 4.75, 12.39], [2.61, 5.99, 11.3], [4.22, 9.68, 14.29], [11.33, 10.92, 0.45], [9.96, 10.65, 9.08], [13.69, 1.54, 11.18], [2.7, 0.84, 2.18], [5.79, 1.7, 12.13], [0.25, 12.35, 11.17], [4.53, 4.15, 1.73], [9.18, 3.41, 4.97], [13.93, 14.43, 7.74]], "Se": [[4.65, 1.76, 0.71], [3.52, 2.99, 7.25], [9.83, 1.04, 5.97], [12.53, 4.85, 0.32], [12.27, 8.7, 13.83], [1.27, 0.14, 12.04], [13.1, 9.44, 10.22], [13.58, 12.21, 0.09], [2.75, 2.98, 3.57], [9.08, 7.05, 13.5], [0.34, 3.94, 12.22], [12.06, 5.51, 4.05], [3.42, 8.56, 2.04], [1.25, 12.31, 8.58], [7.57, 11.72, 9.24], [0.76, 4.94, 5.74], [12.55, 13.45, 10.35], [2.61, 5.07, 0.21], [9.49, 2.59, 9.44], [0.76, 1.09, 5.72], [4.11, 10.73, 10.26], [12.08, 2.19, 3.18], [1.93, 8.4, 5.49], [7.58, 5.09, 10.57], [6.38, 10.69, 0.94], [6.4, 12.32, 12.27], [12.87, 7.8, 7.17], [0.39, 2.06, 8.89], [6.8, 4.17, 14.25], [11.39, 5.5, 10.76], [4.59, 6.82, 9.68], [3.67, 2.98, 10.99], [11.99, 1.39, 13.92], [2.56, 11.71, 14.43], [5.27, 13.63, 3.42], [10.28, 11.5, 6.66], [7.55, 2.21, 3.22], [7.41, 4.38, 6.62], [4.41, 11.59, 6.78], [10.06, 14.01, 1.83], [0.62, 1.81, 0.78], [6.56, 7.97, 3.6], [1.43, 12.07, 4.26], [9.89, 11.54, 12.8], [12.45, 13.2, 4.66], [4.27, 5.86, 4.68], [12.9, 9.53, 3.72], [1.75, 8.38, 12.35], [0.24, 7.13, 1.97], [0.69, 6.14, 9.47], [11.81, 4.0, 7.26], [8.58, 0.63, 12.76], [9.81, 7.95, 5.24], [6.42, 0.56, 6.5], [7.03, 8.93, 11.43], [4.79, 13.83, 13.02], [8.31, 11.08, 3.71], [9.13, 8.26, 8.49], [8.91, 5.66, 2.41], [6.34, 0.94, 9.72]]}}, "density": {"method": "The volume that VASP's r²SCAN+rVV10 gave after the learned potential's quench.", "known_error": "It was about 4% under the measured density in 32 chalcogenide glasses and films.", "g_per_cm3": 4.83}, "thermal_conductivity": {"method": "Calculated by the harmonic theory of Allen and Feldman, in r²SCAN+rVV10 without spin, by our plane-wave PAW DFT code. That relaxed the cell's atoms again at its volume, to 0.003 eV/Å, and found its force constants by perturbation theory, at 300 eV and Γ. They were interpolated to 4×4×4 wavevectors. The long-ranged forces of the Born charges are left out in this cell, where the filled and empty levels at that k-point, which may be a defect's, lie within 0.5 eV, and the levels there are smeared by 0.05 eV. A mode's diffusivity sums its couplings to the others by the heat flux, and we gave that sum's delta function a Gaussian's standard deviation of 0.35 meV, which is four spacings of the lower half of the modes. The modes have Bose–Einstein statistics, and the structure is frozen at every temperature. Anharmonicity, the long free paths of sound waves, any electrons' heat and a film's interfaces are left out.", "known_error": "It usually reads low, and it failed its check on changes. For about 35 chalcogenide glasses and films at room temperature, it gave a median of about 0.75 of the measured value, and 0.6 to 1.15 for eight in ten. Most bulk selenides read about 0.7, as did Ge₂Sb₂Te₅, the best-measured film, while one laboratory's films and two Te-rich glasses mostly read high. It followed the changes among bulk Ge–Ga–Se glasses, but among like tellurides it did worse than assuming none. Other temperatures are unchecked, and many such glasses soften or crystallise below 600 K.", "cautions": ["Some of these results are doubtful; see the notes after them."], "at_300_k_w_per_m_k": 0.15, "along_x_y_and_z_at_300_k_w_per_m_k": [0.147, 0.134, 0.17], "by_temperature_w_per_m_k": {"100 K": 0.137, "150 K": 0.145, "200 K": 0.148, "250 K": 0.149, "300 K": 0.15, "400 K": 0.151, "500 K": 0.152, "600 K": 0.152}, "notes_on_the_results": {"cautions": ["In this cell, some interpolated modes away from Γ are imaginary, and are left out."]}}, "run_times": ["r²SCAN+rVV10 relaxation, perturbation theory and Allen–Feldman sums in our DFT code (100 atoms): 1,136 s on 16 vCPUs (AMD EPYC)."]}